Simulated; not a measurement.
{"series": "Capture at the levels of C_N–Mg_Si in β-Si₃N₄", "what_changes": "the charge", "about": "These values are gathered from the members' own records, and the series may have further members that aren't given here. A pair of members is compared in the methods that have both. The methods disagree on it if two put it in opposite orders, each by more than any stated margin, and it's otherwise too close to tell if one is within that margin. Signs are counted likewise. A percentage is null where the mean size is within the margin. Agreement between methods doesn't show that they're right.", "quantities": [{"quantity": "the level above the valence band, in eV", "methods_and_checks": ["DFT, in supercells of 120 to 224 sites, with the screened hybrid HSE06, r²SCAN with 1/ε∞ of exact exchange (DD-r²SCAN), the middle-range hybrid HISS and plain r²SCAN. Each has its own band edges and its own curves, along the line between the two charges' minima. A small v is a vacancy. HSE06's levels passed their lab check, missing 55 measured ones, mostly in Si, Ge and GaN, by 0.13 eV on average (10% of the gap), while HISS's and r²SCAN's failed it. HSE06's differences within a host missed by 0.14 eV, nearly their own mean size, its only three in oxides were about 0.4 eV too shallow, and no gate oxide or silicon nitride was checked."], "members": [{"member": "(+1/0)", "note": "It lies on site 1 of N's 2 kinds (3 Si at a mean 1.73 Å in the crystal). Its own record has further notes. It's outside the gap in r²SCAN. The search for starts, in HSE06 or r²SCAN, met a state well under its own lowest C_N–Mg_Si(+1), at this charge or another, in which the host had rearranged further or another defect had formed. That state wasn't taken as a start.", "HSE06": 0.61, "DD-r²SCAN": 1.04, "HISS": 1.04, "r²SCAN": -0.04}, {"member": "(0/-1)", "note": "It lies on site 1 of N's 2 kinds (3 Si at a mean 1.73 Å in the crystal).", "HSE06": 1.59, "DD-r²SCAN": 2.21, "HISS": 2.12, "r²SCAN": 1.06}], "agreement": {"margin": 0.03, "all methods": {"on_each_pair's_order": {"disagree": 0}}, "DD-r²SCAN against HSE06": {"on_each_member's_sign": {"agree": 2, "disagree": 0}, "on_each_pair's_order": {"disagree": 0}, "mean_difference": 0.525, "mean_absolute_difference_as_percent_of_the_mean_size": 47.7, "mean_absolute_difference_in_changes_between_members_as_percent_of_their_mean_size": 19.4}, "HISS against HSE06": {"on_each_member's_sign": {"agree": 2, "disagree": 0}, "on_each_pair's_order": {"disagree": 0}, "mean_difference": 0.48, "mean_absolute_difference_as_percent_of_the_mean_size": 43.6, "mean_absolute_difference_in_changes_between_members_as_percent_of_their_mean_size": 10.2}, "r²SCAN against HSE06": {"on_each_pair's_order": {"disagree": 0}, "mean_difference": -0.59, "mean_absolute_difference_as_percent_of_the_mean_size": 53.6, "mean_absolute_difference_in_changes_between_members_as_percent_of_their_mean_size": 12.2}}}, {"quantity": "the mean of the two charges' relaxation energies, in eV", "methods_and_checks": ["DFT, in supercells of 120 to 224 sites, with the screened hybrid HSE06, r²SCAN with 1/ε∞ of exact exchange (DD-r²SCAN), the middle-range hybrid HISS and plain r²SCAN. Each has its own band edges and its own curves, along the line between the two charges' minima. A small v is a vacancy. These missed their lab check: 20 in HSE06, mostly in GaN, were too large by 0.17 eV on average (53% of their mean), as an offset and not a factor, though changes within a host were good to 28%."], "members": [{"member": "(+1/0)", "note": "It lies on site 1 of N's 2 kinds (3 Si at a mean 1.73 Å in the crystal). Its own record has further notes. In r²SCAN the relaxation energy of C_N–Mg_Si(+1) is from a calculated point that the curves leave out, where the carrier has partly spread.", "HSE06": 1.48, "DD-r²SCAN": 1.62, "HISS": 1.72}, {"member": "(0/-1)", "note": "It lies on site 1 of N's 2 kinds (3 Si at a mean 1.73 Å in the crystal).", "HSE06": 0.87, "DD-r²SCAN": 0.95, "HISS": 0.98, "r²SCAN": 0.81}]}, {"quantity": "the classical barrier to capturing a hole, in eV, where the level is in the gap and the curves give one under 2.5", "methods_and_checks": ["DFT, in supercells of 120 to 224 sites, with the screened hybrid HSE06, r²SCAN with 1/ε∞ of exact exchange (DD-r²SCAN), the middle-range hybrid HISS and plain r²SCAN. Each has its own band edges and its own curves, along the line between the two charges' minima. A small v is a vacancy. These missed their lab check: half of 16 in HSE06 were 0.12 to 2.3 eV where the measured activation energy is under 0.09, so a high one doesn't show that the real capture is slow."], "members": [{"member": "(+1/0)", "note": "It lies on site 1 of N's 2 kinds (3 Si at a mean 1.73 Å in the crystal). Its own record has further notes."}, {"member": "(0/-1)", "note": "It lies on site 1 of N's 2 kinds (3 Si at a mean 1.73 Å in the crystal). HSE06's, DD-r²SCAN's, HISS's and r²SCAN's rest on an extended curve.", "r²SCAN": 0.04}]}]}